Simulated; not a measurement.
{"property": "segregation of a dopant, solute or vacancy to a planar fault", "host": "Rh", "host_structure": "fcc", "fault": "coherent twin boundary on (1 1 1)", "guest": "Ca on a site of Rh", "series": ["Guests on sites of Rh at the coherent twin boundary on (1 1 1) in fcc Rh"], "definition": "A segregation energy is that of the cell with the guest at a site, less that with it at the reference, 8.8 Å from the fault's middle. A negative one means that the fault binds the guest.", "method": "r²SCAN, with plane waves and PAW, in a fixed periodic cell of 192 sites, in which the faults lie 18 Å apart and the guest 9.3 Å from its images. The learned potential PET-MAD, which knows no charge, relaxed 15 starts, with the guest or its neighbours pushed off each site. r²SCAN relaxed every atom, from each ideal site, keeping each start's symmetry. The plane waves faded out smoothly about a cutoff of 450 eV, with Gaussian smearing of 0.2 eV, and energies are taken to zero width. It was relaxed on 4×4×1 k-points, and its energy is on 7×7×2. The DFT code's search for lower electronic states ran on each final structure, on the coarser mesh, and included magnetic ones. PBEsol and RPBE repeated the main sites as single points on r²SCAN's structures, at 360 and 360 eV. The structures were scaled by 0.995 for PBEsol and 1.014 for RPBE, which brings the pure host to that functional's own volume. There is no spin–orbit coupling, and no vibration or temperature. Neighbours are listed out to 3.28 Å, or to 1.22 times the nearest one's distance if that is more.", "known_errors": "No segregation energy has been checked directly. The changes that they imply in an intrinsic fault's energy missed their check against four measured alloys of Cu and Ag, with 5 to 10% of solute: all fell, as measured, but the median error was 75% (8 mJ/m²), and the three of Cu fell too far. Wider or longer cells, or denser k-meshes, moved the energies of ten substitutional solutes in nonmagnetic elemental metals by 0.005 eV (5%) on average, and at most by 0.02. Larger cells weren't tried in compounds. A search with three times the starts and no symmetry changed one of 13 cases drawn at random, none of them an interstitial, by over 0.01 eV. That was Ni in TiN, by 0.06, which can leave its site in several directions. A metal's expansion is an estimate, corrected by the finer mesh's stress and a guessed stiffness, and can differ by 0.05 Å from its relaxed structure's.", "segregation_energy_on_the_site_nearest_the_fault's_middle_eV": {"r2SCAN": -0.087, "PBEsol": -0.085, "RPBE": -0.076}, "agreement": "The methods agree on the sign. They span 0.011, or 13% of their mean size.", "lowest_site_near_the_fault": {"height_ang": -2.2, "segregation_energy_eV": {"r2SCAN": -0.123, "PBEsol": -0.104, "RPBE": -0.095}}, "sites": [{"height_ang": 0.0, "segregation_energy_eV": {"r2SCAN": -0.087, "PBEsol": -0.085, "RPBE": -0.076}, "r2SCAN": {"without_the_guest": {"stacking": "hexagonal", "neighbours_ang": "6 Rh at 2.688, 6 Rh at 2.693", "bader_charge_e": -0.01}, "neighbours_ang": "6 Rh at 2.745, 6 Rh at 2.757", "move_off_the_site_ang": 0.0, "bader_charge_e": 1.2, "segregation_on_the_coarser_mesh_eV": -0.073}}, {"height_ang": -2.2, "segregation_energy_eV": {"r2SCAN": -0.123, "PBEsol": -0.104, "RPBE": -0.095}, "r2SCAN": {"without_the_guest": {"stacking": "cubic", "neighbours_ang": "3 Rh at 2.682, 6 Rh at 2.688, 3 Rh at 2.693", "bader_charge_e": 0.01}, "neighbours_ang": "6 Rh at 2.737, 3 Rh at 2.753, 3 Rh at 2.776", "move_off_the_site_ang": 0.03, "bader_charge_e": 1.2, "segregation_on_the_coarser_mesh_eV": -0.136}}, {"height_ang": -4.39, "segregation_energy_eV": {"r2SCAN": 0.038}, "r2SCAN": {"without_the_guest": {"stacking": "cubic", "neighbours_ang": "3 Rh at 2.682, 9 Rh at 2.688", "bader_charge_e": 0.0}, "neighbours_ang": "6 Rh at 2.738, 6 Rh at 2.760", "move_off_the_site_ang": 0.01, "bader_charge_e": 1.2, "segregation_on_the_coarser_mesh_eV": 0.035}}, {"height_ang": -6.58, "segregation_energy_eV": {"r2SCAN": 0.012}, "r2SCAN": {"without_the_guest": {"stacking": "cubic", "neighbours_ang": "12 Rh at 2.688", "bader_charge_e": 0.0}, "neighbours_ang": "6 Rh at 2.740, 6 Rh at 2.764", "move_off_the_site_ang": 0.0, "bader_charge_e": 1.2, "segregation_on_the_coarser_mesh_eV": 0.001}}, {"height_ang": -8.78, "role": "the reference", "stands_at_eV": 0.0, "r2SCAN": {"without_the_guest": {"stacking": "cubic", "neighbours_ang": "12 Rh at 2.688", "bader_charge_e": 0.0}, "neighbours_ang": "6 Rh at 2.740, 6 Rh at 2.763", "move_off_the_site_ang": 0.0, "bader_charge_e": 1.2}}], "change_in_the_fault's_energy_for_each_percent_of_those_sites_mJ_per_m2": {"about": "It's an estimate for dilute guests spread at random, with no segregation. One part sums the energies on the 5 atomic planes of Rh nearest the fault, and is uncertain by about 1.5, from the reference alone. The other is from the fault's own stress, as each per cent changes the lattice by +0.179%, taken as alike along all axes.", "r2SCAN": -7.8, "its_parts": {"from_the_sites": -6.6, "from_the_lattice": -1.3}}, "relaxation_volume_at_the_reference_from_the_cell's_pressure_r2SCAN_ang3": 7.4, "clean_fault_r2SCAN": {"energy_mJ_per_m2": 118, "expansion_along_the_normal_ang": 0.0, "volume_for_each_site_ang3": 13.73}, "perfect_crystal_r2SCAN": {"space_group": "Fm-3m (225)", "unstrained_cell_to_which_the_indices_refer": {"a_ang": 3.801, "b_ang": 3.801, "c_ang": 3.801, "alpha": 90.0, "beta": 90.0, "gamma": 90.0}, "bulk_modulus_at_fixed_shape_and_sites_GPa": 281}, "structures_r2SCAN": {"about": "The atoms are those nearest the guest, in Å from it, with z along the fault's normal.", "cell_ang": [[8.063, -4.655, 0.0], [0.0, 9.311, 0.0], [0.0, 0.0, 35.118]], "at_a_height_of_0.0_ang": ["Ca 0.000 0.000 0.000", "Rh 1.375 2.377 0.000", "Rh 2.745 0.002 0.000", "Rh -1.371 -2.379 0.000", "Rh 1.371 -2.379 0.000", "Rh -2.745 0.002 0.000", "Rh -1.375 2.377 0.000", "Rh -1.375 0.794 -2.254", "Rh -1.375 0.794 2.254", "Rh 0.000 -1.588 -2.254", "Rh 0.000 -1.588 2.254", "Rh 1.375 0.794 -2.254", "Rh 1.375 0.794 2.254", "Rh -2.671 -1.542 -2.197", "Rh -2.671 -1.542 2.197", "Rh 2.671 -1.542 -2.197", "Rh 2.671 -1.542 2.197", "Rh 0.000 3.085 -2.197", "Rh 0.000 3.085 2.197", "Rh -4.029 -2.326 0.000", "Rh 0.000 4.653 0.000", "Rh 4.029 -2.326 0.000", "Rh -2.693 3.105 -2.214", "Rh -2.693 3.105 2.214", "Rh 1.343 -3.885 -2.214", "Rh 1.343 -3.885 2.214", "Rh -1.344 -0.776 -4.404", "Rh -1.344 -0.776 4.404", "Rh 0.000 1.552 -4.404", "Rh 0.000 1.552 4.404"], "at_the_reference": ["Ca 0.000 0.000 0.000", "Rh 1.370 2.373 0.000", "Rh 2.740 0.000 0.000", "Rh -1.370 -2.373 0.000", "Rh 1.370 -2.373 0.000", "Rh -2.740 0.000 0.000", "Rh -1.370 2.373 0.000", "Rh 1.376 0.794 -2.261", "Rh -1.376 -0.794 2.261", "Rh 1.376 -0.794 2.261", "Rh 0.000 -1.589 -2.261", "Rh 0.000 1.589 2.261", "Rh -1.376 0.794 -2.261", "Rh 2.671 1.542 2.190", "Rh -2.671 -1.542 -2.190", "Rh 0.000 -3.085 2.190", "Rh 2.671 -1.542 -2.190", "Rh -2.671 1.542 2.190", "Rh 0.000 3.085 -2.190", "Rh 4.032 2.328 0.000", "Rh 0.000 4.655 0.000", "Rh 4.032 -2.328 0.000", "Rh 2.693 -3.105 2.207", "Rh 1.343 -3.885 -2.207", "Rh -1.343 3.885 2.207", "Rh -2.693 3.105 -2.207", "Rh 1.345 0.776 4.411", "Rh -1.345 -0.776 -4.411", "Rh 0.000 -1.553 4.411", "Rh 1.345 -0.776 -4.411"]}, "run_times": ["r²SCAN relaxation of the perfect crystal, in the DFT code (1 atoms): 13 s on 8 vCPUs (AMD EPYC).", "r²SCAN relaxation of a fault, with single points of it and of the perfect crystal, in the DFT code (16 atoms): 461 s on 16 vCPUs (AMD EPYC).", "a search of a guest's sites and forms on the learned potential PET-MAD (192 atoms): 96 s on 16 vCPUs (AMD EPYC).", "r²SCAN runs of the wide cell without a guest, in the DFT code, 2 runs (192 atoms): 123 to 958 s each on 16 vCPUs (AMD EPYC).", "r²SCAN relaxation and single point of a guest at one site, in the DFT code, 5 runs (192 atoms): 1,434 to 3,067 s each on 32 vCPUs (AMD EPYC, Intel Xeon).", "PBEsol search for the perfect crystal's volume, in the DFT code (1 atoms): 7 s on 8 vCPUs (AMD EPYC).", "PBEsol single points on r²SCAN's structures, in the DFT code, 3 runs (192 atoms): 595 to 2,354 s each on 16 vCPUs (AMD EPYC).", "RPBE search for the perfect crystal's volume, in the DFT code (1 atoms): 8 s on 8 vCPUs (AMD EPYC).", "RPBE single points on r²SCAN's structures, in the DFT code, 3 runs (192 atoms): 815 to 2,445 s each on 16 vCPUs (AMD EPYC)."]}